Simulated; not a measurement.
{"formula": "C19H10ClNO4", "space_group": "Cc", "property": "refractive index and optical absorption", "method": {"name": "r²SCAN+rVV10 by independent particles, moved to HSE06's gap, without excitons, local fields, phonons or spin–orbit coupling", "program": "dft", "known_error": "In our tests on three crystals of molecules or rare-gas atoms the refractive index was 6 to 9% too high, partly because their relaxed cells are denser than the measured ones."}, "notes": ["Local fields, which are strong in a molecule or a molecular ion, would lower the index most along its bonds, and can halve the birefringence, though they hardly changed a carbonate's.", "The onsets rest on HSE06's gap, which is too narrow in such crystals, and leave out excitons, which lower a real edge and so take back much of that error, or reverse it. In our two tests, that gap lay 0.3 and 0.4 eV above the measured edge of absorption."], "caution": "The crystal's structure or ground state is in some doubt; see the notes after the results.", "values": {"refractive_index_at_long_wavelengths": 2.02, "electronic_permittivity": 4.1, "refractive_index_at_589_nm": 2.37, "refractive_index_at_589_nm_by_polarisation": {"along b": 2.09, "at 40° from a": 2.3, "at 21° from c": 2.72}, "birefringence_at_long_wavelengths": 0.574, "birefringence_at_589_nm": 0.628, "abbe_number": null, "onset_of_direct_absorption_at_1_per_μm_eV": 1.98, "onset_above_band_gap_eV": 0.0, "onset_of_direct_absorption_at_10_per_μm_eV": 2.05, "direct_absorption_at_589_nm_per_μm": 12, "efficiency_of_an_ideal_solar_cell_0.5_μm_thick_by_direct_absorption_percent": 16.9}, "structure": {"cell": {"a": 10.869, "b": 10.127, "c": 13.522, "beta": 108.58}, "sites": [["C", "4a", 0, 0.0147, 0], ["C", "4a", 0.0025, 0.3208, 0.6539], ["C", "4a", 0.0449, 0.0444, 0.1099], ["C", "4a", 0.0781, 0.328, 0.2982], ["C", "4a", 0.0926, 0.2952, 0.514], ["C", "4a", 0.104, 0.2812, 0.6189], ["C", "4a", 0.1013, 0.3528, 0.0344], ["C", "4a", 0.143, 0.3795, 0.1418], ["C", "4a", 0.1796, 0.3819, 0.9745], ["C", "4a", 0.1844, 0.2679, 0.367], ["C", "4a", 0.2014, 0.253, 0.4774], ["C", "4a", 0.2637, 0.4371, 0.1887], ["C", "4a", 0.3004, 0.4383, 0.0217], ["C", "4a", 0.3442, 0.4662, 0.1289], ["C", "4a", 0.3769, 0.1126, 0.9802], ["C", "4a", 0.3904, 0.1245, 0.0854], ["C", "4a", 0.4644, 0.1374, 0.8337], ["C", "4a", 0.4709, 0.4783, 0.6717], ["C", "4a", 0.4777, 0.1533, 0.9444], ["H", "4a", 0.0077, 0.0409, 0.2551], ["H", "4a", 0.0105, 0.3079, 0.7353], ["H", "4a", 0.0062, 0.3097, -0.0008], ["H", "4a", 0.1419, 0.0838, 0.1408], ["H", "4a", 0.1494, 0.3597, 0.8918], ["H", "4a", 0.1919, 0.238, 0.6714], ["H", "4a", 0.2964, 0.4624, 0.2709], ["H", "4a", 0.2892, 0.0715, 0.9261], ["H", "4a", 0.3134, 0.0905, 0.1136], ["H", "4a", 0.4595, 0.1353, 0.6548], ["O", "4a", 0.0597, 0.0287, 0.9386], ["O", "4a", 0.3016, 0.2062, 0.5383], ["O", "4a", 0.3653, 0.0964, 0.7692], ["O", "4a", 0.3755, 0.4637, 0.9602], ["N", "4a", 0.0555, 0.3539, 0.196], ["Cl", "4a", 0.3027, 0.1948, 0.326]], "relaxed_in": "r²SCAN+rVV10", "starting_structure": "a measured one from the Crystallography Open Database"}, "ground_state": {"method": "r²SCAN+rVV10", "program": "dft", "energy_above_hull_meV_per_atom": 286, "magnetic_order": "none"}, "notes_on_the_results": {"notes": ["Every transition is moved up by 0.65 eV, which makes the least direct gap 1.98 eV, as in HSE06. That is also its band gap.", "The transition across r²SCAN+rVV10's least direct gap, at Γ, is weak: its Kane energy 2|p|²/m is 0.24 eV, as a mean over polarisations. The first transition at that point whose mean Kane energy is 1 eV or more lies 1.96 eV higher. But absorption is strong just above that gap, so the transition across the least direct gap doesn't describe the edge.", "Some polarisation reaches 1 per μm at 1.98 eV, and at 2.14 eV all of them do, a spread of 0.16 eV. The first polarisation lies nearly perpendicular to the ab plane and the last nearly perpendicular to the bc plane, 89° apart.", "Up to 9 eV, the mean ε₂, smoothed by 0.1 eV, has 6 peaks, of which the lowest in energy and the most prominent are 2.5 at 2.2 eV, 6.2 at 4.0 eV, 3.1 at 6.0 eV and 1.6 at 7.7 eV.", "Light of 589 nm lies above the direct gap, so the index there is the real part of a complex one, which we haven't tested and which can change fast with the wavelength. The mean index doesn't rise from 656 nm to 486, where it is 2.36 and 1.94, so it has no Abbe number.", "Sunlight (AM1.5G) offers 15.1 mA/cm² above the band gap of 1.98 eV, of which a film 500 nm thick on a mirror, with no reflection at its front, absorbs 11.0. With only the radiative loss of a perfect absorber with that gap, a film's efficiency would be 16.9%.", "The remaining notes are on the crystal's structure and ground state.", "In our tests on crystals of molecules, so narrow a gap in r²SCAN+rVV10 was typically 25 to 40% narrower than HSE06's, which may itself be too narrow."]}, "run_times": {"this_property": ["HSE06 single point with band energies (70 atoms, 18 k-points, bands at 4 k-points): 2.3 min on 32 vCPUs (Intel Xeon).", "r²SCAN+rVV10 single point with independent-particle optics (70 atoms, 30 k-points, 292 bands, k·p interpolation between the k-points): 1.9 min on 16 vCPUs (Intel Xeon).", "r²SCAN+rVV10 single point with independent-particle optics (70 atoms, 30 k-points, 1 k-point for the optics, 84 empty bands): 51 s on 16 vCPUs (Intel Xeon).", "Together these used 2.0 vCPU-hours."]}}